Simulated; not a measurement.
{"formula": "Mn2TaAl", "space_group": "P4/mmm", "property": "relaxed structure and formation energy", "method": {"name": "r²SCAN", "program": "dft", "known_error": "On magnetic metals in our tests, it missed measured formation enthalpies by 0.08 eV per atom and volumes by 2% on average. Its competing phases and elements may have used any of our builds. Put on one zero, their energies agreed within 0.13 meV per atom in nine of ten, but about one magnetic run in fifty ended in another state."}, "notes": ["A learned potential took the relaxation's first steps, and DFT finished it. No distortion of lower symmetry was looked for, except any that an order of spins or orbitals brings, so the crystal may be unstable against one.", "The values with spin–orbit coupling rest on a further run, with no atom moved and the spins started along c. All the others leave it out.", "The hull is built from a list of measured and predicted phases of these elements, in the same method. Most of those were relaxed by a learned potential and then loosely by DFT, which in a few left the potential's cell as it was.", "In our tests the cohesive energies of 22 transition metals missed by 0.4 eV per atom on average, and a compound carries its elements' errors in proportion.", "The states at the Fermi level are averaged over about 0.1 eV.", "The magnetic orders were compared without spin–orbit coupling, which is strong on Ta, and can change which is lowest.", "r²SCAN can give a metal moments that are too large, or that the real one lacks, and can choose the wrong order.", "r²SCAN's large moments on Mn made several metals' volumes over 5% too large in our tests."], "caution": "Some of these results are doubtful; see the notes after them.", "structure": {"cell": {"a": 3.169, "c": 5.915}, "sites": [["Mn", "2g", 0, 0, 0.2488], ["Ta", "1c", 0.5, 0.5, 0], ["Al", "1d", 0.5, 0.5, 0.5]], "relaxed_in": "r²SCAN", "before_relaxation": {"source": "a calculated one from the Open Quantum Materials Database", "space_group": "P4/mmm", "cell": {"a": 3.065, "c": 5.762}, "sites": [["Mn", "2g", 0, 0, 0.2549], ["Ta", "1c", 0.5, 0.5, 0], ["Al", "1d", 0.5, 0.5, 0.5]]}}, "values": {"formation_energy_eV_per_atom": -0.159, "energy_above_hull_meV_per_atom": 82, "cohesive_energy_eV_per_atom": 4.66, "band_gap_eV": 0.0, "states_at_fermi_level_per_eV_per_atom": 0.59, "unenhanced_sommerfeld_coefficient_mJ_per_K2_per_mol_of_atoms": 1.38, "density_g_per_cm3": 8.88, "volume_Å3_per_atom": 14.85, "magnetic_order": "ferrimagnetic", "kind_of_order_is_decided_in_this_method": false, "net_moment_μB_per_formula_unit": 4.7, "formation_energy_with_spin_orbit_eV_per_atom": -0.163, "band_gap_with_spin_orbit_eV": 0.0, "states_at_fermi_level_with_spin_orbit_per_eV_per_atom": 0.59, "dimensions_of_bonding": 3, "is_polar": false, "nearest_neighbours_Å": {"Mn–Ta": 2.68, "Mn–Al": 2.69}, "neighbours": {"Mn": "4 Ta at 2.68 Å, 4 Al at 2.69 Å and 6 Mn (1 at 2.94, 1 at 2.97 and 4 at 3.17 Å)", "Ta": "8 Mn at 2.68 Å, 2 Al at 2.96 Å and 4 Ta at 3.17 Å", "Al": "8 Mn at 2.69 Å, 2 Ta at 2.96 Å and 4 Al at 3.17 Å"}, "lowest_mixture_of_other_formulas": [{"formula": "Ta2Mn3Al", "space_group": "P6_3/mmc", "share_of_atoms": 0.75, "formation_energy_eV_per_atom": -0.214, "structure_is_by_analogy": true}, {"formula": "MnAl", "space_group": "P4/mmm", "share_of_atoms": 0.25, "formation_energy_eV_per_atom": -0.324, "structure_is_from": "the Materials Project"}], "energy_above_that_mixture_meV_per_atom": 82}, "notes_on_the_results": {"notes": ["The formation energy is relative to antiferromagnetic δ-Mn (lower in r²SCAN than its usual form), bcc Ta and fcc Al.", "Another structure of this formula, one from the Materials Project in space group Fm-3m, lies 58 meV per atom below the crystal. That structure has a formation energy of −0.216 eV per atom and 14.6 Å³ per atom, and is listed with 4 atoms in its primitive cell. On its own mesh of k-points, that structure's gap is zero in r²SCAN.", "The magnetic order is undecided, since the lowest states are too close to rank with confidence."]}, "run_times": {"relaxation_and_ground_state": ["The learned potential PET-OMat, first guess at the structure, which DFT may not use (4 atoms): 5 s on 4 vCPUs (AMD EPYC).", "r²SCAN single point, 2 runs (4 atoms, spin-polarised): 12 s (192 k-points) and 16 s (512 k-points, light settings) on 4 vCPUs (Intel Xeon).", "r²SCAN relaxation, 2 runs (4 atoms, spin-polarised): 35 s (720 k-points, 12 steps) and 44 s (648 k-points, 6 steps) on 4 vCPUs (Intel Xeon).", "r²SCAN relaxation, 7 runs (spin-polarised): from 11 s (8 atoms, 324 k-points, 2 steps) to 41 s (8 atoms, 350 k-points, 11 steps) on 16 vCPUs (Intel Xeon), summing to 2.5 min.", "r²SCAN single point, 14 runs (spin-polarised): from 6 s (4 atoms, 512 k-points, light settings) to 59 s (8 atoms, 864 k-points) on 4 vCPUs (Intel Xeon), summing to 4.7 min.", "r²SCAN single point, 2 runs (8 atoms, spin-polarised): 20 s (720 k-points) and 21 s (1,800 k-points) on 16 vCPUs (Intel Xeon).", "r²SCAN single point with band energies (4 atoms, 3,600 k-points, bands at 325 k-points, spin-polarised): 12 s on 16 vCPUs (Intel Xeon).", "r²SCAN single point with density of states (4 atoms, 2,744 k-points, spin-polarised): 13 s on 16 vCPUs (Intel Xeon).", "r²SCAN+SOC single point with density of states (4 atoms, 2,744 k-points): 24 s on 16 vCPUs (Intel Xeon).", "Together these used 91 vCPU-minutes."]}}